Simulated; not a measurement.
{"title": "Diffusion of Mn through Hf, as an interstitial", "series": ["Guests in Hf, between the sites", "Mn in elemental metals, between the sites"], "method": "Plane-wave PAW DFT in our DFT code, in a neutral periodic cell of the ideal crystal, of fixed size, at 0 K, with no zero-point energy or spin–orbit coupling. The learned potential PET-MAD-S 1.6 proposed starting structures, and gives none of the values. r²SCAN relaxed them with quicker settings: a 2×2×2 k-mesh, a smearing of 0.2 eV, coarser grids, larger cores for a host's late metals, and plane waves that fade out around 390 eV. r²SCAN's energies are single points at those structures, on a 5×5×5 mesh (interpolated from a coarser one) with that cutoff at 510 eV and a search for lower electronic and magnetic states, and are extrapolated from a smearing of 0.1 eV to none. PBEsol, RPBE and optB86b-vdW gave single points on the coarse mesh, with spin only where r²SCAN has moments and with those structures stretched to each one's own lattice, and take r²SCAN's correction for the mesh.", "search": "The potential found 3 forms and tried 26 paths between them. r²SCAN then made 11 relaxations, screened the saddles that could matter by single points, and made 9 climbing-image elastic bands, from bent starts. No saddle's vibrations were calculated. The search lets the guest push out a host atom that stays near, but adds no other defect to the ideal crystal. This is diffusion through the perfect lattice, while in a real film grain boundaries are often much faster.", "definitions": "The migration barrier is the highest saddle of the lowest path found on which the guest can travel without end, over the defect's lowest form. The highest saddle over the guest's own element is the solution energy plus the barrier. The guest comes from face-centred cubic Mn (not the measured α phase), begun antiferromagnetic, whose atoms' moments, in μB, are 3.7 in r²SCAN, 0.8 in PBEsol, 2.1 in RPBE and 1.3 in optB86b-vdW. A relaxation volume is by how much the defect would swell the crystal at a fixed shape (which the bulk modulus also assumes), and directions are on the conventional cell's three axes.", "known_errors": "Against measurements, the main method's activation energies, by the lower of both routes, were 24% off on average (0.28 eV, and at worst 56% too low, for Ni in Zr) for 5 fast diffusers in Ti and Zr. Differences between guests in one host were off by 0.26 eV, which is 26% of their mean size, and 6 of the 6 over 0.3 eV had the right sign. That misses our mark for the values. The barrier wasn't checked apart from the other terms. In tests, a final mesh 1.6 times as dense moved 9 barriers by 0.01 eV on average (0.4% of their size, and 0.03 eV at most), and 21 vacancies' formation energies by 0.03 eV on average (1.4% of their size, and 0.13 eV at most). Cells of twice the size moved 14 barriers by 0.09 eV on average (3.0% of their size, and 0.39 eV at most), and 12 vacancies' formation energies by 0.07 eV on average (2.3% of their size, and 0.29 eV at most). VASP in our DFT code's place moved 7 barriers by 0.01 eV on average (0.3% of their size, and 0.02 eV at most), and 4 vacancies' formation energies by 0.01 eV on average (0.3% of their size, and 0.02 eV at most). The search can miss a lower path or form. Of 53 routes that a test searched again, twice as hard and with other potentials, 4 ended with a saddle or a resting form over 0.1 eV lower, and 2 with one that much higher, by up to 23% of the barrier. ", "host": {"name": "Hf", "structure": "hexagonal close-packed", "space_group": "P6_3/mmc (194)", "r²SCAN lattice constants, Å": [3.199, 3.199, 5.047], "r²SCAN bulk modulus, GPa": 110, "supercell": "96 sites, at least 12.79 Å from their images"}, "values": {"migration barrier, eV": {"r²SCAN": 0.15, "PBEsol": 0.12, "RPBE": 0.19, "optB86b-vdW": 0.16}, "solution energy, eV": {"r²SCAN": 2.33, "PBEsol": 1.83, "RPBE": 1.89, "optB86b-vdW": 1.78}, "highest saddle over the guest's own element, eV": {"r²SCAN": 2.48, "PBEsol": 1.95, "RPBE": 2.07, "optB86b-vdW": 1.94}, "highest saddle over the guest on a host's site, eV": {"r²SCAN": 2.24, "PBEsol": 1.09, "RPBE": 1.57, "optB86b-vdW": 1.21}, "directions": "That barrier is for travel along [0 0 1] or any equivalent.", "migration barrier in all three dimensions, eV": {"r²SCAN": 0.44, "PBEsol": 0.35, "RPBE": 0.38, "optB86b-vdW": 0.37}, "agreement": "r²SCAN, PBEsol, RPBE and optB86b-vdW put the migration barrier from 0.12 to 0.19 eV, a spread of 47% of r²SCAN's value."}, "rates": {"about": "Each is log₁₀ of a rate in s⁻¹, as ν exp(−E/kT) with that functional's energy. ν is 2.2 THz, the frequency in a sine-shaped well of the limiting hop's r²SCAN height, length and mass. That leaves out the entropy and the number of equivalent hops, which can add two or more decades, and an error of 0.1 eV is 0.75 decades at 400 °C. Where the barrier is under a few kT, this law doesn't hold.", "one interstitial's passages over the highest saddle": {"100 °C": {"r²SCAN": 10.3, "PBEsol": 10.7, "RPBE": 9.8, "optB86b-vdW": 10.1}, "400 °C": {"r²SCAN": 11.2, "PBEsol": 11.4, "RPBE": 10.9, "optB86b-vdW": 11.1}, "800 °C": {"r²SCAN": 11.6, "PBEsol": 11.8, "RPBE": 11.5, "optB86b-vdW": 11.6}}}, "the lowest form, in r²SCAN": {"form": "The guest lies off the sites, 2.05 Å from the nearest.", "guest's nearest atoms' distances, Å": {"Hf": [2.4, 2.4, 2.4, 2.52, 2.52, 2.52]}, "guest's moment, μB": 0.0, "relaxation volume, Å³": 15.1, "atoms around the guest (x y z from it, Å)": "Hf -1.85 -1.08 1.09; Hf 0.00 2.14 1.09; Hf 1.86 -1.07 1.08; Hf -1.58 0.91 -1.74; Hf 1.59 0.90 -1.73; Hf 0.01 -1.83 -1.73; Hf -3.16 1.82 0.84; Hf 3.17 1.83 0.85"}, "the highest saddle, in r²SCAN": {"on a hop in which": "the guest moves 1.79 Å", "guest's nearest atoms' distances, Å": {"Hf": [2.18, 2.34, 2.35, 2.75, 2.75]}, "guest's moment, μB": 0.0, "relaxation volume, Å³": 13.6, "atoms around the guest (x y z from it, Å)": "Hf 1.83 -1.07 -0.51; Hf -0.37 2.28 -0.39; Hf -2.16 -0.83 -0.39; Hf 1.34 1.02 2.16; Hf -0.22 -1.68 2.16; Hf -1.80 1.03 2.15; Hf 1.33 1.06 -2.79; Hf -0.26 -1.69 -2.79"}, "path": {"about": "Energies here are r²SCAN's with the quicker settings, over form A, which is the lowest with the final ones. These hops can be repeated without end, and each round advances the guest by 2.52 Å along [0 0 1] on average.", "forms": {"A": {"energy, eV": 0.0, "form": "The guest lies off the sites, 2.05 Å from the nearest."}}, "hops": [{"from": "A", "to": "A", "in which": "the guest moves 0.74 Å", "top, eV": 0.08}, {"from": "A", "to": "A", "in which": "the guest moves 1.79 Å", "top, eV": 0.17}]}, "run_times": ["r²SCAN relaxation of the perfect supercell, in our DFT code (96 atoms): 105 s on 16 vCPUs (AMD EPYC).", "r²SCAN single points at the full cutoff, on the fine mesh with a search for lower electronic states, and on the coarse mesh, in our DFT code (96 atoms): 1,486 s on 32 vCPUs (AMD EPYC).", "single points in PBEsol, RPBE, optB86b-vdW, in our DFT code (96 atoms): 652 s on 8 vCPUs (AMD EPYC).", "relaxations of a reference crystal or molecule in each functional, in our DFT code, 4 runs (2 atoms): 10 to 33 s each on 8 vCPUs (AMD EPYC).", "a search for forms and paths with the learned potential PET-MAD-S 1.6, which only proposes structures (97 atoms): 537 s on 8 vCPUs (AMD EPYC).", "a stretch of the search for the lowest path, which is many r²SCAN relaxations and elastic bands, in our DFT code (97 atoms): 1,322 s on one H100.", "r²SCAN single points at the full cutoff, on the fine mesh with a search for lower electronic states, and on the coarse mesh, in our DFT code, 6 runs (97 atoms): 47 to 77 s each on one H100.", "single points in PBEsol, RPBE, optB86b-vdW, in our DFT code (97 atoms): 180 s on one H100."]}